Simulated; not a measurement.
{"formula": "Mn3Pd2Au3", "space_group": "P-62m", "property": "Bader charges", "method": {"name": "r²SCAN, with Bader's analysis of the density", "program": "our DFT code", "known_error": "In our tests on over 100 crystals, our DFT code's and VASP's mean charges of an element differed by 0.01 e in the median, and by about 0.3 e at most, in perchlorates, where our DFT code's match a calculation with all the electrons."}, "notes": ["Sites are numbered by element in the order of the structure's list, and are given only where an element's atoms differ by 0.05 e or more.", "A range is over the atoms of one site, which the magnetic order or its distortion makes unlike.", "A Bader charge is not an oxidation state: in a salt it's usually smaller, and in an alloy it also counts how the atoms share the space.", "Our own script averages the atoms' charges, and gives any maximum of the density on a bond between two like atoms of a non-metal or metalloid to those atoms.", "Electrons between the atoms, as in an electride, count as an atom's unless the density has a maximum there.", "The values leave out spin–orbit coupling.", "The remaining notes are on the crystal's structure and ground state.", "r²SCAN can give a metal moments that are too large, or that the real one lacks, and can choose the wrong order.", "r²SCAN's large moments on Mn made several metals' volumes over 5% too large in our tests."], "caution": "The crystal's structure or ground state is in some doubt; see the notes after the results.", "values": {"mean_charges_e": {"Mn": 0.94, "Pd": -0.65, "Au": -0.5}, "charges_of_unlike_sites_e": {"Au": {"from": -0.54, "to": -0.48}}, "mean_basin_volumes_Å3": {"Mn": 11.1, "Pd": 17.4, "Au": 20.3}}, "structure": {"cell": {"a": 7.243, "c": 2.841}, "sites": [["Mn", "3f", 0.3915, 0, 0], ["Pd", "2d", "1/3", "2/3", 0.5], ["Au", "3g", 0.7633, 0, 0.5]], "relaxed_in": "r²SCAN", "starting_structure": "a calculated one from the Alexandria database"}, "ground_state": {"method": "r²SCAN", "program": "our DFT code", "energy_above_hull_meV_per_atom": 60, "magnetic_order": "antiferromagnetic"}, "notes_on_the_results": {"notes": ["The remaining notes are on the crystal's structure and ground state.", "In its magnetic order, a distortion strains the crystal by up to 0.6% and shifts atoms by up to 0.05 Å, which is averaged out in the structure that is given."]}, "run_times": {"this_property": ["Our DFT code, r²SCAN single point with Bader charges (16 atoms, 480 k-points, spin-polarised): 2.6 min on 16 vCPUs (AMD EPYC)."]}}